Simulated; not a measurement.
{"material": "ZrO2 with Yb on 6.25% of the cation sites and compensating vacancies on 1.56% of the O sites, stress-free", "wanted": "its permittivity, stiffness and piezoelectric constants", "series": ["ZrO2 with 2 X on cation sites and 1 anion vacancy, in a cell of 32 formula units, stress-free: the element X changes", "Fluorite oxides with 2 Yb on cation sites and 1 anion vacancy, in a cell of 32 formula units, stress-free: the host changes", "ZrO2 with 2n Yb on cation sites and n anion vacancies, in a cell of 32 formula units, stress-free: the number n changes"], "method": "Plane-wave PAW DFT in our DFT code, at 0 K, in a neutral periodic cell of 32 formula units, Zr30Yb2O63, with a smooth cutoff centred at 570 eV (510 in HSE06). Structures were searched with the learned potential PET-MAD, and relaxed on the forces of r²SCAN+rVV10. The cations are in one fixed quasi-random arrangement. Vacancies and guest anions are on the lowest sites that a search of each stress-free phase found. The search for the tetragonal phase leans against forms in which Hf and Zr lose their eighth bond, so such a form can lie lower. The cell's edges are relaxed and its angles held, but for the monoclinic one. The 4f shell of Yb is held in the core. Values in r²SCAN, PBEsol, LDA and HSE06 are each relaxed again in that functional, on its own lattice. Gaps are between the last filled and the first empty level on four k-points that include Γ, after a search for lower electronic states. Optical permittivities and Born charges are by perturbation theory, on k-points that our DFT code refines. The ions' harmonic response, the stiffness and the Berry phases are by finite differences on the k-point (¼, ¼, ¼), and in HSE06 on those four points.", "definitions": "Permittivities are relative and at fixed strain, stiffnesses are at fixed field, and piezoelectric constants are the proper ones. All are those of one domain, with no part from moving walls, hopping defects or a change of phase. Axes 1, 2 and 3 are x, y and z, which lie along or near each cell's a, b and c. In the polar phase a is the long axis, and c points along the polarisation as counted from the fluorite structure. The tetragonal phase has a cell like the fluorite's, and its fourfold axis is that of its largest shift, which is usually a. d33f is along c, with the plane across it clamped. A mean is a third of the trace. The effective polar frequency is that at which one vibration with all the Born charges' strength would give the ions' part of the permittivity. The shifts are means along axis 3, for a field or a strain along it, and linearity is tested only there. Coordinations are Hoppe's effective ones.", "known_errors": ["Mean errors of r²SCAN+rVV10 against measurements at room temperature, with marks that were set beforehand: monoclinic and polar fluorites' static permittivity, 17% on 4 values (mark 25%); bulk yttria-stabilised zirconia's static permittivity, 21% on 4 values (mark 20%) and 44% on 1 change with doping, which misses; doped tetragonal and cubic films' static permittivity, 41% on 6 values (mark 25%), which misses; yttria-stabilised zirconia's optical permittivity, 9% on 1 value (mark 10%).", "For HfO2 and its alloys alone, the sizes were off by these amounts: static permittivity −31 to +145% (8 values).", "For ZrO2 and its alloys alone, the sizes were off by these amounts: static permittivity −11 to +27% (6 values); optical permittivity +9% (1 value).", "Laboratories differ by up to about half on these permittivities. Stiffnesses, piezoelectric constants, strained films and uncompensated vacancies weren't checked against measurements.", "Against denser k-meshes, in one or two doped cells, the semilocal permittivities, stiffnesses and e33 moved by 0.2% at most, and the shears' e by under 2%, but the one k-point splits tetragonal HfO2's two equal principal values by up to 6%.", "In 16 polar cells VASP, along our DFT code's patterns of shifts, differed on average by 2.9% in the ions' part of ε33, 3.7% in e33 and 0.6% in C33.", "In 3 doped hafnias, the standard deviation between two or three quasi-random arrangements was 0 to 2% in the monoclinic phase's mean static permittivity, 1 to 5% in the polar one's, 18 to 39% in the tetragonal one's and 7 to 43% in e33.", "In 5 doped zirconias, the standard deviation between two or three quasi-random arrangements was 0 to 1% in the monoclinic phase's mean static permittivity, 1 to 10% in the polar one's, 2 to 7% in the tetragonal one's and 3 to 32% in e33."], "phases": {"polar orthorhombic (Pca2₁)": {"mean_static_permittivity": {"r²SCAN+rVV10": 25.0, "r²SCAN": 25.8, "PBEsol": 26.3, "LDA": 24.7, "HSE06": 24.8}, "static_permittivity_11_22_33": {"r²SCAN+rVV10": [21.0, 26.1, 27.8], "r²SCAN": [21.5, 27.2, 28.5], "PBEsol": [22.3, 28.1, 28.4], "LDA": [20.9, 26.1, 27.1], "HSE06": [20.8, 26.1, 27.5]}, "mean_optical_permittivity": {"r²SCAN+rVV10": 4.97, "r²SCAN": 4.95, "PBEsol": 5.42, "LDA": 5.4, "HSE06": 4.61}, "e33_C_per_m2": {"r²SCAN+rVV10": -1.45, "r²SCAN": -1.25, "PBEsol": -1.35, "LDA": -1.57, "HSE06": -1.16}, "e31_C_per_m2": {"r²SCAN+rVV10": -1.23, "r²SCAN": -1.48, "PBEsol": -1.14, "LDA": -0.72, "HSE06": -1.56}, "e32_C_per_m2": {"r²SCAN+rVV10": -1.75, "r²SCAN": -1.71, "PBEsol": -1.62, "LDA": -1.58, "HSE06": -1.61}, "e15_C_per_m2": {"r²SCAN+rVV10": -0.17, "r²SCAN": -0.22, "PBEsol": -0.18, "LDA": -0.08, "HSE06": -0.24}, "e24_C_per_m2": {"r²SCAN+rVV10": 0.71, "r²SCAN": 0.71, "PBEsol": 0.75, "LDA": 0.77, "HSE06": 0.63}, "d33_pm_per_V": {"r²SCAN+rVV10": -2.4, "r²SCAN": -1.6, "PBEsol": -2.2, "LDA": -3.3, "HSE06": -1.3}, "d31_pm_per_V": {"r²SCAN+rVV10": -1.3, "r²SCAN": -2.6, "PBEsol": -1.2, "LDA": 0.7, "HSE06": -3.2}, "d32_pm_per_V": {"r²SCAN+rVV10": -3.4, "r²SCAN": -3.1, "PBEsol": -3.2, "LDA": -3.3, "HSE06": -2.6}, "d15_pm_per_V": {"r²SCAN+rVV10": -2.1, "r²SCAN": -3.0, "PBEsol": -2.4, "LDA": -1.0, "HSE06": -3.4}, "d24_pm_per_V": {"r²SCAN+rVV10": 8.7, "r²SCAN": 8.9, "PBEsol": 9.9, "LDA": 9.6, "HSE06": 7.6}, "d33f_pm_per_V": {"r²SCAN+rVV10": -3.9, "r²SCAN": -3.33, "PBEsol": -3.74, "LDA": -4.2, "HSE06": -2.97}, "C11_C22_C33_GPa": {"r²SCAN+rVV10": [361, 377, 372], "r²SCAN": [341, 376, 376], "PBEsol": [350, 365, 361], "LDA": [383, 384, 374], "HSE06": [338, 390, 390]}, "C23_C13_C12_GPa": {"r²SCAN+rVV10": [126, 113, 147], "r²SCAN": [126, 105, 136], "PBEsol": [125, 114, 145], "LDA": [134, 131, 165], "HSE06": [130, 102, 134]}, "C44_C55_C66_GPa": {"r²SCAN+rVV10": [82, 78, 112], "r²SCAN": [80, 73, 108], "PBEsol": [76, 74, 107], "LDA": [80, 81, 116], "HSE06": [83, 71, 108]}, "Hill_bulk_and_shear_moduli_GPa": {"r²SCAN+rVV10": [209, 101], "r²SCAN": [203, 98], "PBEsol": [205, 95], "LDA": [222, 101], "HSE06": [205, 100]}, "gap_eV": {"r²SCAN+rVV10": 3.73, "r²SCAN": 3.81, "PBEsol": 3.34, "LDA": 3.31, "HSE06": 4.92}, "lattice_constants_A": {"r²SCAN+rVV10": [5.276, 5.072, 5.107], "r²SCAN": [5.291, 5.084, 5.121], "PBEsol": [5.262, 5.063, 5.095], "LDA": [5.217, 5.028, 5.055], "HSE06": [5.275, 5.07, 5.108]}, "what_explains_them_in_r²SCAN+rVV10": {"volume_per_cation_site_A3": 34.17, "density_g_per_cm3": 6.212, "by_element": {"Yb": {"coordination": 6.4, "bond_A": 2.231, "bader_charge_e": 2.2, "mean_born_charge_e": 3.9, "shift_against_O_pm_per_MV_per_cm": 1.19, "shift_against_O_pm_per_percent_of_strain": -1.57}, "Zr": {"coordination": 6.7, "bond_A": 2.144, "bader_charge_e": 2.69, "mean_born_charge_e": 5.34, "shift_against_O_pm_per_MV_per_cm": 0.96, "shift_against_O_pm_per_percent_of_strain": -1.09}, "O": {"coordination": 3.4, "bond_A": 2.147, "bader_charge_e": -1.35, "mean_born_charge_e": -2.67}}, "largest_shear_stress_that_the_held_shape_leaves_GPa": 0.5, "anions'_mean_polar_shift_A": 0.27, "vacancies'_and_guest_anions'_sites": [{"what": "anion vacancy", "bonded_sites": ["Yb", "Zr", "Zr"], "nearest_dopant_A": 2.0}], "effective_polar_frequency_per_cm": 300, "ions'_part_of_the_permittivity_33": {"linear": 22.9, "between fields of ±1 MV/cm": 22.9}, "with_the_ions_clamped": {"e33_C_per_m2": 0.61, "C33_GPa": 418}, "ions'_part_of_e33_C_per_m2": {"linear": -2.06, "between strains of ±0.5%": -2.07}}, "second_code": {"method": "VASP 6.6.1, in r²SCAN+rVV10 at 600 eV on a shifted 2×2×2 k-mesh, from its own forces, stresses and Berry phases at our DFT code's structure, with the ions free only along our DFT code's patterns of shifts", "ions'_part_of_the_permittivity_33": {"our DFT code": 22.9, "VASP": 22.9}, "e33_C_per_m2": {"our DFT code": -1.45, "VASP": -1.46}, "C33_GPa": {"our DFT code": 372, "VASP": 372}}}, "tetragonal (P4₂/nmc)": {"mean_static_permittivity": {"r²SCAN+rVV10": 40.7, "r²SCAN": 46.3, "PBEsol": 43.3, "LDA": 35.8, "HSE06": 43.3}, "static_permittivity's_principal_values": {"r²SCAN+rVV10": [20.5, 50.3, 51.3], "r²SCAN": [20.3, 57.5, 61.1], "PBEsol": [22.2, 53.2, 54.7], "LDA": [22.9, 41.2, 43.2], "HSE06": [20.6, 53.4, 55.7]}, "mean_optical_permittivity": {"r²SCAN+rVV10": 5.04, "r²SCAN": 5.01, "PBEsol": 5.51, "LDA": 5.52, "HSE06": 4.68}, "Hill_bulk_and_shear_moduli_GPa": {"r²SCAN+rVV10": [195, 79]}, "gap_eV": {"r²SCAN+rVV10": 4.5, "r²SCAN": 4.53, "PBEsol": 3.93, "LDA": 3.86, "HSE06": 5.67}, "lattice_constants_A": {"r²SCAN+rVV10": [5.178, 5.093, 5.098], "r²SCAN": [5.203, 5.104, 5.109], "PBEsol": [5.157, 5.08, 5.085], "LDA": [5.093, 5.041, 5.047], "HSE06": [5.178, 5.088, 5.092]}, "share_of_Hf_and_Zr_with_eight_bonds_of_those_that_vacancies_allow": {"r²SCAN+rVV10": 0.99, "r²SCAN": 0.99, "PBEsol": 0.99, "LDA": 0.99, "HSE06": 0.99}, "what_explains_them_in_r²SCAN+rVV10": {"volume_per_cation_site_A3": 33.61, "density_g_per_cm3": 6.317, "by_element": {"Yb": {"coordination": 7.6, "bond_A": 2.292, "bader_charge_e": 2.24, "mean_born_charge_e": 3.96, "shift_against_O_pm_per_MV_per_cm": 1.59}, "Zr": {"coordination": 6.8, "bond_A": 2.159, "bader_charge_e": 2.7, "mean_born_charge_e": 5.42, "shift_against_O_pm_per_MV_per_cm": 1.8}, "O": {"coordination": 3.5, "bond_A": 2.166, "bader_charge_e": -1.35, "mean_born_charge_e": -2.71}}, "largest_shear_stress_that_the_held_shape_leaves_GPa": 0.4, "anions'_mean_tetragonal_shift_along_a_b_c_A": [0.22, 0.0, 0.04], "vacancies'_and_guest_anions'_sites": [{"what": "anion vacancy", "bonded_sites": ["Zr", "Zr", "Zr", "Zr"], "nearest_dopant_A": 4.0}], "effective_polar_frequency_per_cm": 227, "ions'_part_of_the_permittivity_33": {"linear": 45.6, "between fields of ±1 MV/cm": 45.7}}}, "monoclinic (P2₁/c)": {"mean_static_permittivity": {"r²SCAN+rVV10": 19.4, "r²SCAN": 19.7, "PBEsol": 20.2, "LDA": 19.1, "HSE06": 19.0}, "static_permittivity's_principal_values": {"r²SCAN+rVV10": [16.0, 20.3, 21.7], "r²SCAN": [16.5, 20.7, 22.1], "PBEsol": [16.8, 21.1, 22.8], "LDA": [15.8, 19.8, 21.5], "HSE06": [16.2, 19.7, 21.1]}, "mean_optical_permittivity": {"r²SCAN+rVV10": 4.81, "r²SCAN": 4.77, "PBEsol": 5.21, "LDA": 5.21, "HSE06": 4.44}, "Hill_bulk_and_shear_moduli_GPa": {"r²SCAN+rVV10": [172, 90]}, "gap_eV": {"r²SCAN+rVV10": 3.91, "r²SCAN": 3.97, "PBEsol": 3.49, "LDA": 3.45, "HSE06": 5.08}, "lattice_constants_A": {"r²SCAN+rVV10": [5.304, 5.146, 5.238], "r²SCAN": [5.339, 5.17, 5.235], "PBEsol": [5.307, 5.145, 5.219], "LDA": [5.253, 5.103, 5.188], "HSE06": [5.332, 5.166, 5.21]}, "what_explains_them_in_r²SCAN+rVV10": {"angles_deg": [90.0, 90.0, 99.1], "volume_per_cation_site_A3": 35.29, "density_g_per_cm3": 6.016, "by_element": {"Yb": {"coordination": 6.3, "bond_A": 2.216, "bader_charge_e": 2.19, "mean_born_charge_e": 3.85, "shift_against_O_pm_per_MV_per_cm": 0.49}, "Zr": {"coordination": 6.6, "bond_A": 2.14, "bader_charge_e": 2.68, "mean_born_charge_e": 5.27, "shift_against_O_pm_per_MV_per_cm": 0.57}, "O": {"coordination": 3.4, "bond_A": 2.145, "bader_charge_e": -1.35, "mean_born_charge_e": -2.63}}, "largest_shear_stress_that_the_held_shape_leaves_GPa": 0.4, "vacancies'_and_guest_anions'_sites": [{"what": "anion vacancy", "bonded_sites": ["Yb", "Zr", "Zr"], "nearest_dopant_A": 2.1}], "effective_polar_frequency_per_cm": 345, "ions'_part_of_the_permittivity_33": {"linear": 15.4, "between fields of ±1 MV/cm": 15.4}}}}, "changes": {"from": "ZrO2, stress-free", "the polar phase's mean static permittivity": {"r²SCAN+rVV10": 0.0, "r²SCAN": 0.0, "PBEsol": -0.1, "LDA": 0.2, "HSE06": 0.0, "methods_agree_on_the_sign": "too close to tell"}, "the polar phase's e33, in C/m²": {"r²SCAN+rVV10": 0.21, "r²SCAN": 0.23, "PBEsol": 0.21, "LDA": 0.21, "HSE06": 0.25, "methods_agree_on_the_sign": "yes"}, "the polar phase's d33 with its plane clamped, in pm/V": {"r²SCAN+rVV10": 0.53, "r²SCAN": 0.57, "PBEsol": 0.55, "LDA": 0.56, "HSE06": 0.59, "methods_agree_on_the_sign": "yes"}, "the tetragonal phase's mean static permittivity": {"r²SCAN+rVV10": -8.0, "r²SCAN": -10.5, "PBEsol": -8.2, "LDA": -4.4, "HSE06": -9.0, "methods_agree_on_the_sign": "yes"}, "the monoclinic phase's mean static permittivity": {"r²SCAN+rVV10": -0.4, "r²SCAN": -0.4, "PBEsol": -0.4, "LDA": -0.4, "HSE06": -0.2, "methods_agree_on_the_sign": "too close to tell"}}, "r²SCAN+rVV10_structure_of_the_polar_phase": {"cell_A": [[10.552, 0.0, 0.0], [0.0, 10.145, 0.0], [0.0, 0.0, 10.214]], "fractional_positions": {"Yb": "0.9869 0.9944 0.9976; 0.7685 0.4815 0.7409", "Zr": "0.9848 0.9910 0.5021; 0.0159 0.7565 0.7512; 0.0173 0.7585 0.2500; 0.9837 0.4917 0.9995; 0.9856 0.4914 0.4974; 0.0157 0.2574 0.7510; 0.0164 0.2593 0.2491; 0.7651 0.9882 0.7479; 0.7677 0.9947 0.2540; 0.7416 0.7679 0.0173; 0.7360 0.7587 0.4988; 0.7657 0.4917 0.2508; 0.7357 0.2580 0.0015; 0.7348 0.2552 0.4973; 0.4848 0.9922 0.9968; 0.4839 0.9946 0.4967; 0.4978 0.7632 0.7407; 0.5136 0.7585 0.2487; 0.4867 0.4906 0.0033; 0.4875 0.4884 0.5036; 0.5158 0.2568 0.7514; 0.5150 0.2588 0.2495; 0.2598 0.9935 0.7500; 0.2651 0.9922 0.2479; 0.2345 0.7576 0.0000; 0.2327 0.7581 0.4984; 0.2670 0.4891 0.7511; 0.2669 0.4917 0.2520; 0.2332 0.2610 0.0037; 0.2342 0.2577 0.4998", "O": "0.8582 0.8510 0.8740; 0.8836 0.8525 0.6255; 0.8672 0.8568 0.3772; 0.8804 0.8539 0.1320; 0.9248 0.5974 0.8259; 0.8229 0.5920 0.5592; 0.9354 0.5894 0.3155; 0.8138 0.5903 0.0671; 0.8720 0.3465 0.8767; 0.8863 0.3520 0.6210; 0.8649 0.3566 0.3737; 0.8846 0.3604 0.1259; 0.9309 0.0871 0.8048; 0.8127 0.0846 0.5656; 0.9337 0.0924 0.3233; 0.8136 0.0956 0.0786; 0.6150 0.8606 0.8735; 0.6295 0.8906 0.6243; 0.6142 0.8916 0.3747; 0.6337 0.9000 0.1261; 0.5828 0.6458 0.5955; 0.6831 0.6608 0.3207; 0.5729 0.6582 0.0705; 0.6158 0.3933 0.8753; 0.6304 0.3820 0.6195; 0.6161 0.3948 0.3732; 0.6346 0.3926 0.1256; 0.6788 0.1496 0.8270; 0.5666 0.1546 0.5726; 0.6801 0.1592 0.3217; 0.5632 0.1605 0.0695; 0.3608 0.8579 0.8713; 0.3797 0.8596 0.6191; 0.3640 0.8562 0.3710; 0.3878 0.8571 0.1205; 0.4444 0.5928 0.8265; 0.3269 0.5978 0.5788; 0.4349 0.5935 0.3277; 0.3212 0.5932 0.0754; 0.3672 0.3567 0.8754; 0.3847 0.3562 0.6257; 0.3673 0.3576 0.3768; 0.3834 0.3567 0.1266; 0.4340 0.0857 0.8170; 0.3158 0.0918 0.5704; 0.4331 0.0914 0.3199; 0.3185 0.0896 0.0677; 0.1179 0.8874 0.8697; 0.1332 0.8933 0.6223; 0.1152 0.8940 0.3746; 0.1393 0.8889 0.1268; 0.1847 0.6541 0.8219; 0.0709 0.6564 0.5725; 0.1830 0.6574 0.3236; 0.0661 0.6605 0.0693; 0.1174 0.3950 0.8753; 0.1366 0.3941 0.6254; 0.1170 0.3930 0.3745; 0.1355 0.4008 0.1259; 0.1814 0.1584 0.8248; 0.0675 0.1593 0.5697; 0.1849 0.1596 0.3204; 0.0714 0.1690 0.0754"}}, "run_times": ["one phase's search with PET-MAD, and its r²SCAN+rVV10 relaxations in our DFT code, 6 runs (95 atoms): 446 to 1,486 s each on 8 vCPUs (AMD EPYC).", "r²SCAN+rVV10 relaxations and responses to fields and strains, for 3 phases, in our DFT code (95 atoms): 3,561 s on 16 vCPUs (AMD EPYC).", "the phases relaxed again in r²SCAN, in our DFT code, with steps from PET-MAD (95 atoms): 167 s on 8 vCPUs (AMD EPYC).", "r²SCAN relaxations and responses to fields and strains, for 3 phases, in our DFT code (95 atoms): 1,695 s on 16 vCPUs (AMD EPYC).", "the phases relaxed again in PBEsol, in our DFT code, with steps from PET-MAD (95 atoms): 128 s on 8 vCPUs (AMD EPYC).", "PBEsol relaxations and responses to fields and strains, for 3 phases, in our DFT code (95 atoms): 1,497 s on 16 vCPUs (AMD EPYC).", "the phases relaxed again in LDA, in our DFT code, with steps from PET-MAD (95 atoms): 153 s on 8 vCPUs (AMD EPYC).", "LDA relaxations and responses to fields and strains, for 3 phases, in our DFT code (95 atoms): 955 s on 16 vCPUs (AMD EPYC).", "HSE06 relaxations and responses to fields and strains, for 3 phases, in our DFT code (95 atoms): 339 s on one H200."]}